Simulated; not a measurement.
{"formula": "NiCoO3", "space_group": "P-1", "property": "orbital make-up of the electronic states", "method": {"name": "r²SCAN+U (U = 2.4 eV on Ni and 2.3 eV on Co), with Löwdin's projections of the states", "program": "our DFT code", "known_error": "In our tests on eleven compounds of Cr to Ni, VASP's U, which acts on other orbitals than our DFT code's, gave the d states 1 to 9 points more of the valence edge, in one made the lowest empty state another band's, and moved the d states' centre up by up to 0.4 eV and the anion's p down by up to 0.6 in the five where those were compared, while another choice of orbitals often changes a share by 10 to 60% of itself."}, "notes": ["Our DFT code projects the states on free atoms' orbitals, made orthogonal by Löwdin's method, and our own script averages over energy, so counts and shares are approximate.", "A shell's centre is the mean energy of the middle 80% of its filled states, over all its element's atoms, and its marks are the means around their 10% and 90% points. Its count includes its share of the bonds, so a formally empty shell has one too.", "What a shell has below the lowest energy that is counted, as in the 2s bands of N, O and F, is left out, so its count can be short.", "Energies are from the valence-band top, and states are counted down to −12 eV. A shell may have gaps between its marks, so its centre is a mean and needn't be a level. Weight in a distant band can pull a mark far out, and the centre too.", "The U lowers the filled states of the shell that it acts on and raises the empty ones, so these figures depend on its size.", "The shares of the highest filled and the lowest empty state are means over any states that are degenerate with them. Those within 0.3 eV can differ, since a flatter band nearby can outweigh that state.", "The rest of the states lies in shells that aren't named, such as most elements' outer s, or in no orbital, as between the atoms. Most metals' empty p shells aren't projected on, so their neighbours' counts and shares take in part of that weight.", "The remaining notes are on the crystal's structure and ground state.", "In our tests on oxides, the gap in r²SCAN with a U missed measured ones by 0.5 eV on average, and was about as often too wide as too narrow.", "r²SCAN+U can choose the wrong magnetic order, or give one to a crystal that really has none."], "caution": "The crystal's structure or ground state is in some doubt; see the notes after the results.", "values": {"filled_shells": {"Ni 3d": {"electrons_per_atom": 8.2, "centre_eV": -2.91, "lower_mark_eV": -5.8, "upper_mark_eV": -1.1}, "Co 3d": {"electrons_per_atom": 6.9, "centre_eV": -3.66, "lower_mark_eV": -6.4, "upper_mark_eV": -1.2}, "O 2p": {"electrons_per_atom": 5.0, "centre_eV": -3.6, "lower_mark_eV": -6.5, "upper_mark_eV": -0.8}}, "shares_within_0.3_eV_of_the_valence_band_top_percent": {"O 2p": 63, "Ni 3d": 18, "Co 3d": 16, "the rest": 2}, "shares_within_0.3_eV_of_the_conduction_band_bottom_percent": {"Co 3d": 74, "O 2p": 20, "Ni 3d": 3, "the rest": 3}, "shares_of_the_highest_filled_state_percent": {"O 2p": 64, "Ni 3d": 18, "Co 3d": 16, "the rest": 2}, "shares_of_the_lowest_empty_state_percent": {"Co 3d": 79, "O 2p": 14, "Ni 3d": 2, "the rest": 5}}, "structure": {"cell": {"a": 4.829, "b": 4.831, "c": 5.248, "alpha": 116.44, "beta": 90.66, "gamma": 119.27}, "sites": [["Ni", "2i", 0.146, 0.289, 0.4348], ["Co", "2i", 0.3372, 0.6858, 0.0261], ["O", "2i", 0.0612, 0.787, 0.2265], ["O", "2i", 0.276, 0.8208, 0.7633], ["O", "2i", 0.45, 0.5082, 0.2339]], "relaxed_in": "r²SCAN+U (U = 2.4 eV on Ni and 2.3 eV on Co)", "starting_structure": "a calculated one from the Materials Project"}, "ground_state": {"method": "r²SCAN+U", "program": "our DFT code", "energy_above_hull_meV_per_atom": 67, "magnetic_order": "antiferromagnetic"}, "notes_on_the_results": {"notes": ["The remaining notes are on the crystal's structure and ground state.", "The crystal's relaxation began in space group P1 with 10 atoms in the primitive cell, and ended within 0.03 Å of the higher symmetry of space group P-1.", "Against the structure on which the magnetic orders were first compared, the lowest one's relaxation strains the crystal by up to 1.7% and shifts atoms by up to 0.04 Å.", "The electrons with a U may settle in several states, and this is the lowest that a search found in this cell."]}, "run_times": {"this_property": ["Our DFT code, r²SCAN+U single point with density of states (20 atoms, 100 k-points, 1,056-point k-mesh for the density of states, spin-polarised): 2.0 min on 16 vCPUs (AMD EPYC)."]}}